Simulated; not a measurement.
{"formula": "Li8PbO6", "space_group": "R-3", "property": "lattice thermal conductivity", "of": {"temperature_K": 600}, "method": {"name": "the phonons' Boltzmann equation with three-phonon, four-phonon and isotope scattering, and wave-like tunnelling between branches, on forces from r²SCAN", "program": "The DFT code, phono3py 4.13 and FourPhonon 1.3, with our own scripts for the force constants", "known_error": "In our tests near 300 K, some in PBEsol, crystals that were too anharmonic for this method or had imaginary modes came out at 0.3 to 4 times the measured value."}, "notes": ["An element's sites are numbered in the order in which the structure lists them.", "Wavevectors q are in the reciprocal axes of the conventional cell.", "The vibrations are calculated without spin–orbit coupling, which can shift them with such heavy atoms.", "The remaining notes are on the crystal's structure and ground state.", "The gap in r²SCAN is typically 20 to 30% too narrow, by our tests."], "caution": "Some of these results are doubtful; see the notes after them.", "structure": {"cell": {"a": 5.521, "c": 15.626}, "sites": [["Li", "6c", 0, 0, 0.3491], ["Li", "18f", 0.0199, 0.3712, 0.8787], ["Pb", "3a", 0, 0, 0], ["O", "18f", 0.0083, 0.3559, 0.7507]], "relaxed_in": "r²SCAN", "starting_structure": "a measured one from the Crystallography Open Database"}, "values": {"conductivity_W_per_m_K": null}, "ground_state": {"method": "r²SCAN", "program": "dft", "energy_above_hull_meV_per_atom": 0, "magnetic_order": "none"}, "notes_on_the_results": {"notes": ["The conductivity isn't settled, since at 600 K the calculated widths of its phonons are on average 16.0% of their frequencies, counting none as over 100%, and we trust this perturbation theory only up to 8%. Without four-phonon scattering, whose calculated rates are unsure once they are so high, the mean width would be 9.6%. The fitted force constants give no imaginary phonon.", "The solution itself came to 2.33 W/(m K), as a mean over directions. That and the figures below may be far off, and count as no values. In our tests, crystals that were too anharmonic mostly came out at 0.4 to 0.9 times their measured conductivities, but CuI at 4 times. The force constants were fitted to the forces in 92 randomly displaced supercells, with Born charges found by perturbation theory with r²SCAN.", "By direction, the solution came to 2.29 W/(m K) in the plane of a and b, and 2.42 along c.", "The heat capacity is 4.16 MJ/(m³ K). In displacements as large as classical thermal motion's, the cubic forces are 27% of the harmonic ones. The strongest bonds set that figure, which says little of a loosely held atom. Over all the modes, most of which carry little heat, the phonons' widths are on average 16.0% of their frequencies, and would be 9.6% without four-phonon scattering. Four-phonon collisions make 19% of the scattering of those that carry the heat.", "Half of the heat is carried by phonons below 60 cm⁻¹, and nine tenths below 262, in a spectrum that reaches 728. Half is carried by free paths of over 14 nm, in modes that hold 0.29% of the heat capacity. Half is carried by phonons that are faster than 3.5 km/s, and half by those that live longer than 3.0 ps. These medians follow whichever modes still carry the heat, so more scattering can raise them.", "By frequency, in steps of 50 cm⁻¹ from zero, the shares of the heat are 37, 45, 5, 1, 1, 2, 2, 2 and 1%, with 4% above 450. By branch, counted from the lowest at each wavevector, the first 6 carry 22, 35, 30, 1, 1 and 1%, and the other 39 together 12%.", "These are the 8 modes with the largest shares of the heat on this mesh of 441 wavevectors, each with its number of equivalent wavevectors, its frequency, speed and lifetime, and their joint share: branch 2 at q = (1/7, 0, 0), ×6, 43 cm⁻¹, 4.1 km/s, 9.0 ps, 10.0%; branch 3 at q = (1/7, 0, 0), ×6, 60 cm⁻¹, 5.4 km/s, 4.7 ps, 9.3%; branch 3 at q = (0, 1/7, 1/3), ×6, 74 cm⁻¹, 5.4 km/s, 3.0 ps, 4.7%; branch 3 at q = (0, 0, 1/3), ×2, 44 cm⁻¹, 6.0 km/s, 7.8 ps, 4.4%; branch 2 at q = (1/7, 0, 1/3), ×6, 44 cm⁻¹, 3.5 km/s, 6.4 ps, 4.2%; branch 3 at q = (1/7, 0, 1/3), ×6, 73 cm⁻¹, 5.3 km/s, 2.6 ps, 3.9%; branch 2 at q = (0, 1/7, 1/3), ×6, 44 cm⁻¹, 3.4 km/s, 5.6 ps, 3.5%; branch 1 at q = (1/7, 0, 1/3), ×6, 42 cm⁻¹, 4.0 km/s, 3.6 ps, 3.1%. The modes nearest Γ also stand for the longer waves that the mesh misses, so their shares, and those of the lowest frequencies, depend on the mesh. The four-phonon rates are sampled at random, so the lifetime and share of a mode that is scattered mostly that way can be far off.", "It would be 14% higher without four-phonon scattering, the same with one isotope of each element, and the same by relaxation times. Tunnelling between modes gives 48% of it, or 1.1 W/(m K), which is left out of the shares of the heat above. Our own correction for the longest sound waves, which phono3py's mesh samples poorly, gives 11% of the conductivity. In grains of 100 nm, whose walls scatter every phonon, it is 2.13 W/(m K), or 91% as much. That includes 1.1 W/(m K) of tunnelling, which was calculated again with the walls' scattering added to the modes' widths. Of the heat in those grains, tunnelling aside, half is carried below 67 cm⁻¹ and nine tenths below 316, and the lowest three branches carry 84%. With tunnelling, the conductivity within such a grain is 2.10 W/(m K) along a, 2.10 along b and 2.20 along c. Tunnelling isn't calculated again for the mean values without four-phonon scattering and with one isotope of each element, but is held at 1.1 W/(m K).", "By the fitted force constants, the lowest optical mode at Γ is 172 cm⁻¹, with 71% of its kinetic energy on Li (60% on Li1 and 11% on Li2) and 29% on O; and the lowest mode of the waves that double the cell, at q = (1/2, 0, 1/2), is 81 cm⁻¹, with 71% of its kinetic energy on Pb, 17% on O and 12% on Li. A mode can be low because its atoms are heavy, so these shares needn't show which atom is held most loosely.", "At 600 K its phonons are strongly damped. Heat then also shifts their frequencies, which is left out, and can change the value by a third or more.", "A separate calculation of its harmonic spectrum, by frozen waves, found no imaginary mode at its own wavevectors."]}, "run_times": {"this_property": ["Drawing of randomly displaced supercells: 2 s on 4 vCPUs (AMD EPYC).", "r²SCAN single point, 42 runs: from 6 s (75 atoms, 6 k-points) to 11 s (75 atoms, 12 k-points) on 16 vCPUs (AMD EPYC), summing to 5.2 min.", "r²SCAN single point, 54 runs: from 9 s (60 atoms, 6 k-points) to 19 s (60 atoms, 2×2×2 k-mesh) on 4 vCPUs (AMD EPYC), summing to 11 min.", "r²SCAN DFPT permittivity and Born charges with their ground state (15 atoms, 4×4×4 k-mesh, further k-points of its own for the field's response): 8 s on 16 vCPUs (AMD EPYC).", "phono3py and FourPhonon, phonon Boltzmann transport with three-phonon scattering and randomly sampled four-phonon processes, after a fit of force constants to given forces (15 atoms, 441 three-phonon q-points): 4.6 min on 16 vCPUs (Intel Xeon).", "Together these used 3.4 vCPU-hours."]}}